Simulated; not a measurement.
{"material": "amorphous SiO₂/largely crystalline HfO₂ with an oxide layer of 50% P and 50% Zr", "family": "dipole layers between amorphous silica and largely crystalline hafnia", "design": {"dopant": "Zr", "codopant": "P", "share": 50}, "added_cations_1e14_per_cm2": {"P": 3.63, "Zr": 3.63}, "method": "Learned potentials made this structure. NEP89 quenched the two films, and PET-MAD relaxed them, and then, with every mass set to 25 u, melted the middle of the stack at 5000 K, held it at 3200 K for 4.5 ps, cooled it to 1400 K in 9 ps and then to 100 K, and relaxed it. r²SCAN at 500 eV (PAW, Γ point, dipole correction) then relaxed it for up to 12 steps, towards 0.12 eV/Å. Atoms tagged 0 stayed where the potentials put them, and those tagged 2 moved as one body. The undoped stacks' and crystalline oxides' values were calculated beforehand in the DFT code, with the same PAW files. A threshold shift is the vacuum step of a blank, which is the same stack with a layer of HfO₂, less this stack's. In trials with P alone, no chain of bonds joined the silica to the hafnia in 3 of 16 cells. The shift of such a cell is that of two separate faces with the oxide between them, and not of a bonded gate stack.", "check_against_measurements": "This method missed its check: for six elements, differences between mean shifts were 0.32 V off, where 0.25 was allowed and predicting no change gives 0.44. That supports a large change's direction, and not its size. The other quantities are unchecked. No measured shift was compared for P. No measured shift was compared for Zr.", "limits": "There is no silicon channel, gate metal or fixed charge, and the layer was put at the interface by hand. The potentials have no explicit long-range electrostatics. PET-MAD's energies favour large dipoles more than r²SCAN's do, so it probably exaggerates differences between layers. The slab's free faces can set its gap. The melt's height is fixed by an assumed volume for each oxide, which the added thickness mostly repeats.", "note": "This is one small glass. Its step scatters from glass to glass by 0.6 to 1.2 V, depending on the layer, so only the mean of many is a prediction. A state's shares are as the DFT code divides it among the atoms, and another division would give other shares.", "zero_of_the_shifts": "The blank only adds HfO₂ to HfO₂, which should shift nothing, yet its vacuum step lies 0.26 ± 0.05 V from that of the stack with no layer, for an unknown cause. So the zero of these shifts is unsure by about that much, and those from the blank were mostly more negative than the measured ones.", "threshold_shift_of_all_cells_V": {"mean": -0.347, "standard_error": 0.082, "cells": 127, "mean_from_the_stack_with_no_layer": -0.082}, "r2SCAN": {"vacuum_step_hafnia_less_silica_eV": -0.829, "slab_gap_eV": 4.078, "highest_filled_state_shares": {"Si": 0.0, "O": 0.95, "Hf": 0.04, "Zr": 0.01, "P": 0.0}, "lowest_empty_state_shares": {"Si": 0.0, "O": 0.4, "Hf": 0.51, "Zr": 0.09, "P": 0.0}, "threshold_shift_V": -0.651, "largest_force_left_eV_per_angstrom": 0.227, "dopants": {"P": {"effective_coordination_number": 3.92, "oxygen_bond_angstrom": 1.54, "share_of_its_oxygens_on_Si": 0.27, "share_of_its_oxygens_on_Hf": 0.47}, "Zr": {"effective_coordination_number": 5.14, "oxygen_bond_angstrom": 2.082, "share_of_its_oxygens_on_Si": 0.21, "share_of_its_oxygens_on_Hf": 0.58}}, "Si_O_Si_bridges": 42, "oxygens_on_one_Si": 12, "O_O_bonds": 0}, "structure_from_the_learned_potentials": {"cell_angstrom": [10.5, 10.5, 30.0], "elements": "Si O Si O O O O O O Si O O Si O O O Si O O O Si O O O Si O O O O O Si O Si Si Si Si Si Si O O O O O Si Si O O O Si O O Si O Si Si O O Si O Si O O O O Si O O O O O Si O O Hf O O O O O O O O Hf Hf O Hf O O Hf O O O O O O O O O Hf Hf Hf Hf Hf Hf Hf O Hf O O O O O Hf Hf Hf Hf O O O Hf O O O Hf O O O Hf O O O O O Hf Hf O O O O Hf O Hf O O O Zr P O O P O O O O O O Zr O O P O O O O Zr O P O Zr O", "tags": "00101001100001000111111100000101000011100011011011010110011001000110111021122122111211212121211222121211122111121121221122221122221212211212122111111111111111111111111111", "positions_angstrom": [[4.132, 8.754, 6.072], [2.688, 8.373, 5.37], [9.354, 0.356, 13.33], [7.721, 10.191, 6.433], [8.743, 10.37, 14.726], [3.812, 10.216, 6.68], [1.936, 1.716, 6.19], [4.116, 2.969, 10.306], [4.09, 9.837, 11.986], [5.612, 3.394, 6.784], [0.353, 2.418, 8.28], [10.269, 0.332, 6.786], [8.254, 7.881, 8.607], [9.146, 2.652, 10.485], [8.756, 3.938, 8.042], [3.432, 5.638, 8.49], [9.342, 2.672, 8.873], [1.648, 3.448, 10.068], [2.016, 8.35, 12.111], [6.585, 2.02, 10.491], [3.501, 8.386, 11.531], [6.138, 4.593, 10.734], [7.563, 3.314, 12.533], [1.737, 6.105, 10.283], [0.407, 1.832, 6.742], [3.043, 1.366, 8.46], [9.001, 9.326, 8.59], [4.945, 4.82, 6.36], [0.233, 7.231, 5.691], [10.292, 9.683, 12.708], [9.237, 6.753, 6.13], [3.419, 8.002, 9.957], [8.638, 3.799, 6.415], [2.546, 6.866, 9.115], [3.883, 5.871, 6.935], [1.753, 7.31, 6.217], [0.572, 8.305, 12.789], [8.669, 6.451, 17.612], [2.495, 1.202, 11.174], [9.83, 2.774, 5.914], [2.514, 5.866, 6.04], [5.71, 3.415, 8.388], [9.93, 5.223, 10.332], [0.96, 4.754, 10.778], [7.04, 8.724, 6.214], [9.76, 3.688, 15.381], [2.219, 3.172, 14.774], [8.46, 1.379, 8.396], [5.643, 3.236, 9.965], [8.214, 0.756, 12.207], [4.424, 7.41, 6.96], [9.138, 6.413, 11.108], [5.634, 8.903, 5.41], [6.914, 4.75, 12.145], [7.903, 2.126, 11.434], [9.16, 6.843, 7.753], [8.917, 5.226, 5.702], [2.746, 2.226, 9.903], [8.241, 7.334, 10.113], [3.354, 1.25, 6.891], [6.888, 8.104, 7.735], [10.167, 7.224, 12.041], [7.098, 3.296, 6.118], [4.581, 2.198, 6.38], [8.854, 0.055, 7.546], [0.842, 4.497, 12.359], [4.408, 1.948, 12.959], [1.863, 7.658, 7.837], [8.057, 5.848, 12.158], [5.843, 5.287, 13.282], [3.431, 0.774, 12.458], [8.114, 7.74, 5.467], [9.093, 1.54, 24.576], [6.473, 3.282, 20.311], [10.401, 3.454, 18.476], [6.284, 1.538, 24.626], [9.094, 5.043, 24.573], [8.709, 9.497, 18.723], [1.354, 3.289, 22.814], [3.85, 8.539, 24.577], [7.915, 1.782, 21.063], [2.171, 2.955, 18.884], [4.079, 6.192, 16.702], [10.388, 10.287, 24.202], [0.124, 8.282, 20.53], [3.598, 3.069, 20.317], [3.844, 1.545, 24.572], [5.076, 8.306, 20.306], [7.722, 1.54, 23.103], [5.152, 4.83, 20.411], [3.886, 6.788, 22.617], [5.144, 7.091, 18.11], [9.1, 8.541, 24.576], [0.006, 5.02, 20.642], [8.152, 5.083, 17.006], [3.842, 5.043, 24.577], [6.283, 5.038, 24.627], [3.879, 3.296, 22.617], [9.192, 6.687, 20.491], [5.138, 6.789, 24.203], [6.603, 8.561, 18.91], [2.473, 5.041, 23.101], [9.447, 3.231, 20.427], [1.277, 4.975, 19.033], [4.088, 6.48, 19.982], [6.604, 3.29, 22.813], [10.391, 6.79, 24.198], [1.353, 9.832, 18.964], [6.597, 9.819, 17.227], [10.111, 6.282, 18.438], [4.124, 0.185, 18.681], [9.13, 3.288, 22.619], [0.881, 1.345, 18.423], [0.451, 3.354, 13.949], [7.721, 5.04, 23.102], [4.508, 10.444, 20.593], [9.133, 10.288, 22.619], [1.035, 5.04, 24.624], [8.477, 7.746, 16.67], [8.599, 10.39, 20.47], [1.034, 1.538, 24.63], [6.291, 8.541, 24.628], [6.608, 10.289, 22.811], [5.134, 3.29, 24.2], [7.057, 2.042, 16.607], [10.218, 1.298, 20.106], [6.609, 6.791, 22.816], [5.141, 10.288, 24.201], [1.358, 10.29, 22.814], [3.884, 10.286, 22.62], [6.56, 10.398, 19.864], [9.134, 6.791, 22.616], [2.746, 1.401, 20.984], [2.477, 8.541, 23.103], [2.47, 1.54, 23.103], [2.579, 8.95, 20.956], [7.775, 6.831, 18.992], [1.36, 6.791, 22.809], [7.966, 8.442, 20.987], [10.384, 3.288, 24.203], [2.07, 7.303, 19.3], [7.726, 8.54, 23.104], [1.041, 8.538, 24.626], [2.606, 4.95, 20.764], [4.642, 4.45, 15.94], [4.041, 3.416, 14.391], [4.572, 6.24, 13.446], [10.318, 1.644, 13.374], [0.379, 8.964, 16.494], [2.758, 0.428, 15.434], [7.951, 4.862, 20.983], [3.456, 5.202, 13.407], [3.196, 5.382, 18.295], [0.959, 7.893, 14.339], [4.661, 6.986, 14.75], [9.715, 1.134, 17.299], [8.685, 3.119, 17.008], [4.146, 1.052, 15.728], [5.232, 1.834, 21.017], [1.495, 8.627, 19.899], [2.197, 7.089, 16.313], [1.728, 0.992, 16.36], [5.19, 2.756, 18.746], [4.476, 7.218, 12.245], [5.493, 1.117, 17.495], [2.505, 0.506, 13.875], [1.485, 8.306, 15.753], [2.744, 9.335, 15.604], [8.732, 9.79, 16.68], [7.985, 3.152, 19.02]]}, "structure_after_r2SCAN": {"cell_angstrom": [10.5, 10.5, 30.0], "elements": "Si O Si O O O O O O Si O O Si O O O Si O O O Si O O O Si O O O O O Si O Si Si Si Si Si Si O O O O O Si Si O O O Si O O Si O Si Si O O Si O Si O O O O Si O O O O O Si O O Hf O O O O O O O O Hf Hf O Hf O O Hf O O O O O O O O O Hf Hf Hf Hf Hf Hf Hf O Hf O O O O O Hf Hf Hf Hf O O O Hf O O O Hf O O O Hf O O O O O Hf Hf O O O O Hf O Hf O O O Zr P O O P O O O O O O Zr O O P O O O O Zr O P O Zr O", "tags": "00101001100001000111111100000101000011100011011011010110011001000110111021122122111211212121211222121211122111121121221122221122221212211212122111111111111111111111111111", "positions_angstrom": [[4.132, 8.754, 6.072], [2.688, 8.373, 5.37], [9.337, 0.282, 13.043], [7.721, 10.191, 6.433], [8.66, 10.194, 14.361], [3.812, 10.216, 6.68], [1.936, 1.716, 6.19], [4.099, 2.991, 10.311], [4.168, 9.689, 11.933], [5.612, 3.394, 6.784], [0.353, 2.418, 8.28], [10.269, 0.332, 6.786], [8.254, 7.881, 8.607], [9.093, 2.698, 10.474], [8.756, 3.938, 8.042], [3.432, 5.638, 8.49], [9.342, 2.672, 8.873], [1.657, 3.391, 10.077], [2.057, 8.303, 12.057], [6.534, 2.008, 10.425], [3.537, 8.266, 11.472], [6.154, 4.585, 10.751], [7.471, 3.215, 12.542], [1.805, 6.082, 10.306], [0.407, 1.832, 6.742], [3.043, 1.366, 8.46], [9.001, 9.326, 8.59], [4.945, 4.82, 6.36], [0.233, 7.231, 5.691], [10.334, 9.705, 12.359], [9.237, 6.753, 6.13], [3.438, 8.013, 9.878], [8.638, 3.799, 6.415], [2.546, 6.866, 9.115], [3.883, 5.871, 6.935], [1.753, 7.31, 6.217], [0.538, 8.295, 12.521], [8.242, 6.261, 17.057], [2.542, 1.081, 11.073], [9.83, 2.774, 5.914], [2.514, 5.866, 6.04], [5.71, 3.415, 8.388], [10.023, 5.169, 10.116], [0.998, 4.728, 10.73], [7.04, 8.724, 6.214], [9.64, 3.595, 15.201], [2.189, 3.085, 14.644], [8.46, 1.379, 8.396], [5.619, 3.257, 9.963], [8.168, 0.668, 11.971], [4.424, 7.41, 6.96], [9.18, 6.298, 10.923], [5.634, 8.903, 5.41], [6.986, 4.718, 12.139], [7.838, 2.104, 11.368], [9.16, 6.843, 7.753], [8.917, 5.226, 5.702], [2.769, 2.196, 9.896], [8.152, 7.214, 10.053], [3.354, 1.25, 6.891], [6.888, 8.104, 7.735], [10.204, 7.243, 11.69], [7.098, 3.296, 6.118], [4.581, 2.198, 6.38], [8.854, 0.055, 7.546], [0.794, 4.518, 12.308], [4.445, 1.719, 12.901], [1.863, 7.658, 7.837], [8.293, 5.608, 12.052], [6.099, 5.551, 13.24], [3.448, 0.608, 12.347], [8.114, 7.74, 5.467], [8.525, 1.41, 24.048], [5.948, 3.176, 19.823], [9.88, 3.298, 18.053], [5.716, 1.408, 24.099], [8.526, 4.912, 24.046], [8.294, 9.331, 18.268], [0.786, 3.159, 22.287], [3.281, 8.408, 24.05], [7.38, 1.656, 20.546], [1.66, 2.859, 18.395], [3.728, 6.016, 16.421], [9.82, 10.157, 23.675], [-0.401, 8.12, 20.05], [3.091, 2.969, 19.82], [3.276, 1.415, 24.044], [4.598, 8.264, 19.924], [7.153, 1.41, 22.576], [4.628, 4.738, 20.016], [3.317, 6.658, 22.09], [4.691, 6.976, 17.822], [8.532, 8.411, 24.049], [-0.515, 4.896, 20.158], [7.676, 4.896, 16.484], [3.273, 4.912, 24.05], [5.715, 4.908, 24.1], [3.311, 3.166, 22.09], [8.686, 6.523, 19.971], [4.57, 6.659, 23.675], [6.133, 8.386, 18.522], [1.905, 4.91, 22.574], [8.924, 3.096, 19.92], [0.784, 4.847, 18.555], [3.552, 6.387, 19.669], [6.036, 3.159, 22.286], [9.823, 6.659, 23.671], [0.844, 9.708, 18.54], [6.237, 9.564, 16.75], [9.651, 6.088, 17.917], [3.613, 0.078, 18.189], [8.562, 3.158, 22.092], [0.407, 1.226, 17.981], [0.41, 3.285, 13.834], [7.153, 4.91, 22.575], [3.97, 10.348, 20.107], [8.565, 10.158, 22.091], [0.466, 4.91, 24.097], [8.168, 7.518, 16.065], [8.119, 10.295, 19.959], [0.466, 1.408, 24.103], [5.722, 8.411, 24.101], [6.039, 10.158, 22.283], [4.566, 3.16, 23.673], [6.462, 1.983, 16.037], [9.71, 1.164, 19.661], [6.041, 6.66, 22.289], [4.573, 10.158, 23.674], [0.789, 10.16, 22.287], [3.316, 10.156, 22.092], [6.056, 10.386, 19.196], [8.566, 6.661, 22.089], [2.214, 1.27, 20.438], [1.908, 8.41, 22.575], [1.902, 1.41, 22.576], [2.063, 8.749, 20.465], [7.34, 6.697, 18.415], [0.792, 6.661, 22.281], [7.385, 8.333, 20.433], [9.816, 3.158, 23.676], [1.536, 7.152, 18.802], [7.158, 8.41, 22.576], [0.473, 8.408, 24.098], [2.066, 4.839, 20.326], [4.558, 4.368, 15.8], [4.084, 3.015, 14.48], [4.591, 6.003, 13.269], [10.235, 1.608, 13.197], [0.04, 8.782, 16.245], [2.455, 0.257, 15.196], [7.428, 4.74, 20.436], [3.817, 4.706, 13.107], [2.759, 5.21, 17.956], [0.648, 7.817, 14.078], [4.311, 6.79, 14.526], [9.236, 0.997, 16.87], [8.196, 2.939, 16.521], [3.824, 0.882, 15.546], [4.711, 1.704, 20.552], [0.963, 8.467, 19.41], [1.827, 6.89, 16.006], [1.336, 0.85, 15.991], [4.684, 2.658, 18.319], [4.398, 6.979, 12.062], [5.241, 0.86, 17.281], [2.352, 0.339, 13.634], [1.156, 8.147, 15.505], [2.426, 9.177, 15.417], [8.376, 9.53, 16.24], [7.449, 2.948, 18.496]]}, "run_times": ["melt and quench of 2 cells with the learned potential PET-MAD, 64 runs (170 atoms): 2,089 to 5,265 s each on 4 vCPUs (AMD EPYC, Intel Xeon).", "r²SCAN relaxation, 128 runs (170 atoms): 126 to 1,198 s each on 16 vCPUs (AMD EPYC, Intel Xeon).", "HSE06 single point, 4 runs (170 atoms): 763 to 935 s each on 16 vCPUs (Intel Xeon)."]}